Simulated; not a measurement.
{"formula": "La2Mn2Zn15", "space_group": "R-3m", "property": "magnetocrystalline anisotropy and orbital moments", "method": {"name": "r²SCAN with spin–orbit coupling, in the projected form, by second variation, summed by tetrahedra", "program": "dft", "known_error": "On 20 ferromagnetic metals in our tests, given their measured structures and orders, it had the measured easy direction for 16 and the anisotropy constant within a factor of two for 10, but another order can reverse its sign. r²SCAN has no unique form for spins that can tilt. On 60 random magnets with small cells, in the DFT code but with smearing, older PAW data and coarser k-meshes, the spin–orbit part in its multicollinear form, which we trust less, differed from the projected form's by a median of 21%, and had the other sign for 6. In the projected form, second variation came within 10% of self-consistent runs for 56 of the 58 of those that had both."}, "notes": ["These values belong to the calculated collinear order, which may well not be the real one, and another order would have others.", "The anisotropy is for 0 K, and includes the dipolar energy. We haven't tested the orbital moments against measurements.", "The remaining notes are on the crystal's structure and ground state.", "r²SCAN can give a metal moments that are too large, or that the real one lacks, and can choose the wrong order."], "structure": {"cell": {"a": 9.036, "c": 13.236}, "sites": [["La", "6c", 0, 0, 0.3397], ["Mn", "6c", 0, 0, 0.0976], ["Zn", "9d", 0.5, 0, 0.5], ["Zn", "18f", 0.2852, 0, 0], ["Zn", "18h", 0.1658, 0.8342, 0.4867]], "relaxed_in": "r²SCAN", "starting_structure": "a calculated one from the Alexandria database"}, "values": {"anisotropy_constant_MJ_per_m3": -0.099, "anisotropy_energy_meV_per_magnetic_atom": -0.097, "easy_plane_at_right_angles_to": "c", "direction_is_clear_of_the_k_point_error": true, "orbital_moments_μB": {"spins along c": {"Mn": 0.004}, "spins along a": {"Mn": 0.002}}}, "ground_state": {"method": "r²SCAN", "program": "dft", "energy_above_hull_meV_per_atom": 10, "magnetic_order": "antiferromagnetic"}, "notes_on_the_results": {"notes": ["In the calculated order, spins are opposed in all of the Mn–Mn pairs at 2.58 Å. The real crystal's pattern can be another.", "Spin–orbit coupling is added to the collinear state by second variation. In r²SCAN the spin moments within atomic spheres are La ±0.04, Mn ±3.90 μB.", "The spins lie in the plane at right angles to c. Along c they cost 0.097 meV per magnetic atom more, so K = −0.099 MJ/m³, to within about 0.030 from the k-points and how they are summed.", "In meV per magnetic atom, the energy along a less that along c is made of −0.030 from spin–orbit coupling in second variation with smearing, −0.001 from removing the smearing and −0.067 from the dipolar fields between the atoms (without a sample's shape). Half the change in each element's spin–orbit energy is La +0.030, Mn −0.010, Zn −0.051. That splits what two elements cause together equally between them, and would add up to the first part if second order were exact.", "Orbital moments are means over a site's atoms, projected on orthogonalised (Löwdin) atomic orbitals, in second variation, and positive where parallel to the atom's spin.", "The dipolar part is summed over the spin density of the run without spin–orbit coupling. It leaves out each atom's field on itself, taking an atom to be all the points that lie nearest to it. With touching spheres as the atoms, it would be −0.065 meV per magnetic atom, in place of −0.067.", "In its projected form, r²SCAN sees the spin density only along the direction that is being tested, so a tilt of the spins away from that direction has no exchange field.", "The finest k-mesh has 896 points. The directions' energies are summed on it by tetrahedra, which have no smearing but converge more slowly with the k-mesh. The density, the spin and orbital moments and the elements' shares have a Gaussian smearing of 0.1 eV. The PAW data and the cutoff, of 528 eV, are the defaults of the DFT code."]}, "run_times": {"this_property": ["r²SCAN single point (19 atoms, 112 k-points, spin-polarised): 36 s on 8 vCPUs (Intel Xeon).", "NumPy and SciPy, dipolar sum over the spin density: 10 s on 8 vCPUs (Intel Xeon).", "r²SCAN single point with force-theorem magnetic anisotropy, continued from the converged state (19 atoms, 112 k-points, 896-point k-mesh for the non-self-consistent bands, spin-polarised): 5.6 min on 8 vCPUs (Intel Xeon).", "Together these used 51 vCPU-minutes."]}}